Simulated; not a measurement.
{"formula": "NbCrGe", "space_group": "P-62m", "property": "surface energy and work function", "of": {"face": "(0 0 0 1)", "terminations": ["Nb3Ge, with Cr3Ge2 at 1.84 Å beneath it as cut", "Cr3Ge2, with Nb3Ge at 1.84 Å beneath it as cut"]}, "method": {"name": "r²SCAN on a slab", "program": "dft", "known_error": "In our r²SCAN tests on four faces of Fe and Ni, work functions were 0.25 to 1.0 eV too low, and Fe's mean surface energy matched measurement; other magnets' are untested."}, "notes": ["The slab was started in the crystal's magnetic order, and no other was tried at the face.", "The surface stress is rough: in our test on one face of a metal, it went from 0.8 to 1.9 N/m with the mesh and the thickness.", "The moments are sizes, for each element's outermost atoms, however deep those lie. Each is within a sphere whose radius is about 0.4 of its atom's shortest bond, so a change in that bond at the face changes the value by that alone.", "The cut breaks 23.7 Nb–Cr (2.88 to 3.02 Å), 15.8 Nb–Ge (2.71 Å) and 7.9 Cr–Ge (2.47 Å) bonds per nm², for the two new faces together.", "The slab's two sides differ, so its energy and stress are their means, and any pair of numbers is in the order of the terminations.", "The slab is bare and stoichiometric. A learned potential (PET-OMat) chose its cut and starting positions, from which r²SCAN relaxed it, with its middle held. A reconstruction may have been missed, and no other thickness was tried.", "The remaining notes are on the crystal's structure and ground state.", "r²SCAN puts the magnetic metals Cr, Fe and Co too low in energy beside many of their compounds, so one that has been made can seem unstable, most of all where that element is among its competing phases.", "r²SCAN can give a metal moments that are too large, or that the real one lacks, and can choose the wrong order.", "r²SCAN's large moments on Cr made several metals' volumes over 5% too large in our tests."], "caution": "The crystal's structure or ground state is in some doubt; see the notes after the results.", "structure": {"cell": {"a": 6.617, "c": 3.686}, "sites": [["Nb", "3f", 0.4159, 0, 0], ["Cr", "3g", 0.7512, 0, 0.5], ["Ge", "1a", 0, 0, 0], ["Ge", "2d", "1/3", "2/3", 0.5]], "relaxed_in": "r²SCAN", "starting_structure": "a calculated one from the Materials Project", "slab": {"atoms": 36, "thickness_A": 14.7, "surface_cell": {"a": 6.62, "b": 6.62, "gamma": 120.0}}}, "values": {"mean_surface_energy_J_per_m2": 2.17, "work_function_eV": [3.7, 4.38], "mean_tensile_surface_stress_averaged_over_directions_N_per_m": 1.4, "outer_atoms_move_out_from_slab_middle_A": [{"Nb": -0.26, "Ge": 0.28}, {"Cr": 0.04, "Ge": -0.03}], "moment_within_spheres_of_topmost_atoms_μB": [{"Nb": 0.81, "Cr": 2.27}, {"Nb": 0.48, "Cr": 3.35}], "their_moment_within_spheres_in_the_crystal_μB": [{"Nb": 0.41, "Cr": 2.68}, {"Nb": 0.41, "Cr": 2.68}]}, "ground_state": {"method": "r²SCAN", "program": "dft", "energy_above_hull_meV_per_atom": 13, "magnetic_order": "ferromagnetic"}, "notes_on_the_results": {"notes": ["The remaining notes are on the crystal's structure and ground state.", "Learned potentials relaxed some other structures of this formula and put them higher, and DFT didn't calculate them, so one may still be lower."]}, "run_times": {"this_property": ["The learned potential PET-OMat, first guess at the structure, which DFT may not use (9 atoms): 9 s on 4 vCPUs (Intel Xeon).", "The learned potential PET-OMat, screening and relaxations of candidate slabs, 3 runs (at most 96 atoms): from 33 s (1 face) to 2.3 min (11 faces) on 16 vCPUs, summing to 3.8 min.", "r²SCAN relaxation in a fixed cell (45 atoms, 25 k-points, spin-polarised, cell with vacuum, 5 steps): 8 s on one H100 GPU.", "r²SCAN single point (45 atoms, 64 k-points, spin-polarised, cell with vacuum): 4.7 min on 16 vCPUs (AMD EPYC).", "r²SCAN single point (9 atoms, 1,728 k-points, spin-polarised): 3.3 min on 4 vCPUs (Intel Xeon 6975P-C).", "r²SCAN relaxation in a fixed cell, 2 runs (spin-polarised, cell with vacuum, 5 steps): 55 s (18 atoms, 60 k-points) and 1.7 min (36 atoms, 36 k-points) on 16 vCPUs (Intel Xeon).", "r²SCAN single point, 4 runs (spin-polarised): from 11 s (9 atoms, 1,458 k-points) to 1.7 min (36 atoms, 81 k-points, cell with vacuum) on 16 vCPUs, summing to 4.3 min.", "Together these used 4.3 vCPU-hours and 8 s of an H100.", "These runs were for 3 cuts of its faces together."]}}